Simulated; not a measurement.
{"formula": "Ag4SiTe5", "space_group": "I4", "property": "electric field gradients and quadrupole couplings", "method": {"name": "r²SCAN+rVV10", "program": "dft", "known_error": "In our tests on 74 crystals, 83 quadrupole couplings of various elements lay typically 10% from the measured ones, and within 25% four times in five, though small ones can be far off."}, "notes": ["The gradients are for atoms at rest. Vzz is the tensor's principal value of largest size. A site's number counts its element's sites in the structure's order.", "Spin–orbit coupling is left out, which can move the gradients at and beside Te. In our tests it moved some heavy elements' by next to nothing, and Bi's in Bi₂Se₃ by over half."], "caution": "Some of these results are doubtful; see the notes after them.", "values": {"sites": {"Ag": {"Vzz_1e21_V_per_m2": 3.72, "asymmetry": 0.22, "Vzz_axis": "at right angles to c (towards a neighbouring Te)"}, "Si": {"Vzz_1e21_V_per_m2": 0.8, "asymmetry": 0.0}, "Te1": {"Vzz_1e21_V_per_m2": 8.22, "asymmetry": 0.0}, "Te2": {"Vzz_1e21_V_per_m2": 14.8, "asymmetry": 0.14}}}, "structure": {"cell": {"a": 9.194, "c": 5.798}, "sites": [["Ag", "8c", 0.1077, 0.2913, 0], ["Si", "2a", 0, 0, 0.4578], ["Te", "2a", 0, 0, 0.0127], ["Te", "8c", 0.0765, 0.2846, 0.5021]], "relaxed_in": "r²SCAN+rVV10", "starting_structure": "a calculated one from the Alexandria database"}, "ground_state": {"method": "r²SCAN+rVV10", "program": "dft", "energy_above_hull_meV_per_atom": 59, "magnetic_order": "none"}, "notes_on_the_results": {"notes": ["By Löwdin's projections, Ag's d orbitals hold 9.83 electrons, and dxy + dx²−y² − (dxz + dyz)/2 − dz² is −0.05, with z along the axis of Vzz. These counts move charge from anions to cations, so they compare only between sites with like neighbours, and to about 0.03 electron. A positive imbalance makes Vzz more positive, but uneven p orbitals, which aren't counted, often outweigh it.", "At Si, Te1 and Te2, a coarser mesh of k-points may change the gradient by up to a quarter, or by 0.04 × 10²¹ V/m² where it is small."]}, "run_times": {"this_property": ["r²SCAN+rVV10 single point with electric field gradients, 2 runs (10 atoms): 21 s (768 k-points) and 41 s (2,048 k-points) on 16 vCPUs (AMD EPYC).", "r²SCAN+rVV10 single point (10 atoms, 360 k-points): 15 s on 16 vCPUs (AMD EPYC).", "Together these used 21 vCPU-minutes."]}}